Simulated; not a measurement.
{"formula": "Sr2Pd2In", "space_group": "Immm", "property": "relaxed structure and formation energy", "method": {"name": "r²SCAN", "program": "dft", "known_error": "On alloys and other crystals with few anions or none in our tests, it missed measured formation enthalpies by 0.05 eV per atom and volumes by 1.5% on average. Its competing phases and elements may have used any of our builds. Put on one zero, their energies agreed within 0.13 meV per atom in nine of ten, but about one magnetic run in fifty ended in another state."}, "notes": ["The hull is built from a list of measured and predicted phases of these elements, in the same method. Most of those were relaxed by a learned potential and then loosely by DFT, which in a few left the potential's cell as it was.", "In our tests the cohesive energies of 22 transition metals missed by 0.4 eV per atom on average, and a compound carries its elements' errors in proportion.", "The states at the Fermi level are averaged over about 0.1 eV.", "The formation energy is relative to fcc Sr (ferromagnetic in r²SCAN, unlike the real metal; the moments lower that metal by about 8 meV per Sr atom), fcc Pd (ferromagnetic in r²SCAN, unlike the real metal; the moments lower that metal by about 10 meV per Pd atom) and tetragonal In."], "caution": "Some of these results are doubtful; see the notes after them.", "structure": {"cell": {"a": 4.541, "b": 5.983, "c": 9.499}, "sites": [["Sr", "4i", 0, 0, 0.3012], ["Pd", "4g", 0, 0.2605, 0], ["In", "2b", 0, 0.5, 0.5]], "relaxed_in": "r²SCAN", "before_relaxation": {"source": "a guess, made by putting other elements into a known structure and scaling its cell", "space_group": "Immm", "cell": {"a": 4.658, "b": 6.395, "c": 8.815}, "sites": [["Sr", "4i", 0, 0, 0.3065], ["Pd", "4g", 0, 0.2591, 0], ["In", "2b", 0, 0.5, 0.5]]}}, "values": {"formation_energy_eV_per_atom": -0.685, "energy_above_hull_meV_per_atom": 26, "cohesive_energy_eV_per_atom": 3.52, "band_gap_eV": 0.0, "states_at_fermi_level_per_eV_per_atom": 0.46, "unenhanced_sommerfeld_coefficient_mJ_per_K2_per_mol_of_atoms": 1.08, "density_g_per_cm3": 6.47, "volume_Å3_per_atom": 25.81, "magnetic_order": "ferromagnetic", "kind_of_order_is_decided_in_this_method": false, "net_moment_μB_per_formula_unit": 0.34, "dimensions_of_bonding": 3, "is_polar": false, "nearest_neighbours_Å": {"Pd–In": 2.75, "Sr–Pd": 3.26}, "neighbours": {"Sr": "6 Pd (2 at 3.26 and 4 at 3.28 Å), 4 In (2 at 3.54 and 2 at 3.65 Å) and 5 Sr (1 at 3.78 and 4 at 3.88 Å)", "Pd": "2 In at 2.75 Å, 2 Pd at 2.87 and 3.12 Å and 6 Sr (2 at 3.26 and 4 at 3.28 Å)", "In": "4 Pd at 2.75 Å and 8 Sr (4 at 3.54 and 4 at 3.65 Å) [icosahedron]"}, "lowest_mixture_of_other_formulas": [{"formula": "SrPdIn", "space_group": "Pnma", "share_of_atoms": 0.6, "formation_energy_eV_per_atom": -0.72, "structure_is_from": "the Materials Project"}, {"formula": "SrPd", "space_group": "Cmcm", "share_of_atoms": 0.4, "formation_energy_eV_per_atom": -0.606, "structure_is_from": "the Materials Project"}], "energy_above_that_mixture_meV_per_atom": -11}, "measured": ["Measured on Sr2InPd2 (C2/c): volume 25.54 Å³/atom (diffraction)."], "notes_on_the_results": {"notes": ["DFT reaches this structure both by itself and after a learned potential has taken the relaxation's first steps. No distortion of lower symmetry was looked for, except any that an order of spins or orbitals brings, so the crystal may be unstable against one.", "Its moments are too faint for the states to be ranked, so the kind of order isn't decided.", "The crystal lies 26 meV per atom above another structure of this formula, a measured one (COD 7222639) in space group C2/c. That structure has a formation energy of −0.710 eV per atom and 25.7 Å³ per atom, and is listed with 10 atoms in its primitive cell. On its own mesh of k-points, that structure's gap is zero in r²SCAN.", "DFT often gives a metal weak moments that the real one lacks, so this one's may not be real."]}, "run_times": {"relaxation_and_ground_state": ["The learned potential PET-MAD, first guess at the structure, which DFT may not use (5 atoms): 13 s on 4 vCPUs (AMD EPYC).", "r²SCAN single point, 9 runs: from 5 s (5 atoms, 240 k-points, light settings) to 57 s (5 atoms, 240 k-points, spin-polarised, light settings) on 4 vCPUs, summing to 2.9 min.", "r²SCAN single point, 3 runs (10 atoms, 128 k-points, spin-polarised, light settings): 11 to 20 s each on 16 vCPUs (Intel Xeon), summing to 43 s.", "r²SCAN relaxation, 2 runs (5 atoms, spin-polarised): 13 s (288 k-points, 5 steps) and 26 s (784 k-points, 4 steps) on 16 vCPUs (Intel Xeon).", "r²SCAN relaxation, 2 runs (5 atoms): 9 s (120 k-points, 4 steps) and 13 s (144 k-points, 5 steps) on 4 vCPUs (Intel Xeon).", "r²SCAN single point with band energies (5 atoms, 784 k-points, bands at 322 k-points, spin-polarised): 13 s on 16 vCPUs (AMD EPYC).", "Together these used 39 vCPU-minutes."]}}